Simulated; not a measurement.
{"what": "The passage of one He atom from the gas through graphene with a divacancy whose 4 rim atoms are replaced by N.", "series": ["Gases through graphene with a divacancy whose 4 rim atoms are replaced by N (the gas changes)", "He through openings in graphene (the opening changes)"], "method": "Plane-wave PAW DFT in VASP 6.6.1, with Gaussian smearing of 0.05 eV, and a correction of the energy for the cell's dipole. Structures, and every value that names no other method, are from r²SCAN+rVV10 on a shifted 2×2 k-mesh, at its own lattice constant. Structures, paths and vibrations are on quicker settings (450 eV, coarser grids and softer datasets), and the values under energies are single points at 500 eV. At each minimum and top the next lower total moment was tried too. So was the next higher, if the free guest and the empty sheet have that much, if moments were opposed, or if the gap for turning a spin was under 1.2 eV. Where a low-lying state had two or more unpaired electrons on separate atoms, one start with those opposed was tried as well. The values of HSE06+D3(BJ), rev-vdW-DF2, RPBE+D3(0) are single points at those structures, from r²SCAN+rVV10's lowest spin state and any of another total within 0.4 eV, and not their own minima or saddles. HSE06's coarse exchange grid moves a helium atom's energy with its place, so each of its values counts from the lone atom at that same place. D3 is added by the library dftd3, with no three-body term. Each value under energies includes the change that r²SCAN+rVV10 gave on a shifted 4×4 k-mesh. The periodic cell is neutral, with one guest, and the sheet free-standing, with no substrate or field. Spin is collinear, with no spin–orbit coupling. Energies are static, with no zero-point or thermal terms, except where they say so.", "search": "The learned potential PET-MAD-S 1.6 proposed the structures. It relaxed the gas from 36 random places and turns within the sheet, each at a fixed height and within 2.1 Å of the defect's middle, and from ten above it. From 1 of the lowest of those in which the gas and the sheet stayed whole, it pulled the gas out to both sides, which gave 1 whole way through. r²SCAN+rVV10 followed the lowest from end to end, by our own optimiser: each image was relaxed across the path, with a spring to its proposed place, and the saddles of any highest humps were then converged with no spring. A saddle's order was tested only in the gas's own vibrations. Minima were relaxed in r²SCAN+rVV10 with every atom free and the cell fixed. No way was tried on which the gas comes out in pieces or changes atoms with the sheet, and reactions weren't searched for, so a lower route or minimum may exist.", "lab_check": "This kind missed four of its five marks against measurements, in r²SCAN+rVV10, one of them only for want of two rates. The barriers out of bilayer silica's cage for Ar, Kr and Xe are 1% under, 11% over and 22% over those that we infer from release temperatures on Ru (Zhong et al., Adv. Funct. Mater. 29, 1806583), so their rise from Ar to Xe is 57% too steep. Ten wells on graphene are 19% deeper in all than values scaled from graphite's, and neon's twice as deep. Three wells' heights are within 4%. Of twelve measured limits on rates through perfect sheets, ten are met, and for two we have no rate. We found no measured barrier for a known vacancy, boundary or hole, so those are unchecked.", "known_errors": "The search can miss a lower path or minimum. Eight random cases were searched again, harder and from another seed: seven gave the same within 2 meV, and one a top 16% higher. In cells 1.8 times as large, three cases on graphene and h-BN had tops and wells within 7%. The other functionals are at the main one's lattice constant, so part of their spread is strain. In graphene and h-BN, RPBE gains about 0.8 eV for each Å by which the sheet's bonds lengthen in all, which can be most of a low barrier, and rev-vdW-DF2 a third of that. On the chalcogenides that turns the relaxations' noise into up to 0.01 eV, or all of helium's well. ", "definitions": "Energies count from the free, relaxed gas and the empty sheet, unless they say otherwise. The path runs from above the sheet to below it. A height is that of the gas's centre of mass over the sheet's middle plane, as that lies about the opening. A well is a minimum in which the gas is whole, and none of its atoms lies within 1.2 times their covalent radii's sum of one of the sheet's. A minimum that fails that test counts as bonded, but for a noble gas's. The energy that is simply called the well's is that of the lowest before the path's first hump, or where the faces are alike, of any deeper one after its last, whose mirror image would come first. One within the opening is any between the first and last humps, and can lie outside the sheet. The contacts are the shortest, and the tightest for the atoms' covalent radii, and needn't be whole shells. An element's widening is the mean move, away from the gas and within the sheet's plane, of its atom that is nearest to the gas and any up to 0.3 Å further.", "empty_sheet": {"cell": "C66N4", "lattice_constant_A": 2.456, "faces_are_alike": true, "widest_straight_channel_radius_to_the_nuclei_A": 1.91, "buckling_A": 0.31, "cell_moment_muB": 0, "about": "It was relaxed from the lowest form that an earlier search, in our DFT code, had found from starts near the plain cut. One whose atoms have hopped to other sites could be lower.", "largest_move_as_the_opening_relaxed_A": 0.17}, "free_gas": {"moment_muB": 0}, "energies": {"top_over_the_free_gas_eV": {"r²SCAN+rVV10": 1.68, "HSE06+D3(BJ)": 1.7, "rev-vdW-DF2": 1.66, "RPBE+D3(0)": 1.68}, "well_over_the_free_gas_eV": {"r²SCAN+rVV10": -0.019, "HSE06+D3(BJ)": -0.019, "rev-vdW-DF2": -0.03, "RPBE+D3(0)": -0.04}, "top_over_the_well_eV": {"r²SCAN+rVV10": 1.7, "HSE06+D3(BJ)": 1.72, "rev-vdW-DF2": 1.69, "RPBE+D3(0)": 1.72}}, "agreement": {"top_over_the_free_gas": "The 4 functionals span 0.040 eV (2% of r²SCAN+rVV10's value), and agree on the sign.", "well_over_the_free_gas": "The 4 functionals span 0.021 eV (111% of r²SCAN+rVV10's value), and agree on the sign."}, "the_gas's_vibrations_per_cm": {"about": "Harmonic, with the sheet held still, and negative where imaginary. Those under about 100 are within the noise.", "at_the_top": [726, 824], "along_the_path": -477}, "what_zero_point_energy_would_add_to_the_top_eV": 0.096, "rates": {"about": "Passages a second through one opening, from the gas at 1 bar, by harmonic transition-state theory with no tunnelling: the prefactor times exp(−top/kT). The prefactor has the ideal gas's free energy, and its vibrations and zero-point energy, free and at the top, with the sheet held still and soft or imaginary modes taken as at least 50 cm⁻¹. It counts one saddle, however many alike there are, and assumes that the opening is empty, so it's rough, by a factor of ten or more. A method whose rate would exceed that at which the gas arrives at the channel is left out.", "at_25_C": {"the_gas's_entropy_J_per_mol_K": 126, "log10_of_arrivals_per_s": 8.9, "log10_of_the_prefactor_per_s": 5.7, "log10_of_the_rate_per_s": {"r²SCAN+rVV10": -22.7, "HSE06+D3(BJ)": -23.0, "rev-vdW-DF2": -22.4, "RPBE+D3(0)": -22.7}, "spread_in_decades": 0.7}, "at_400_C": {"the_gas's_entropy_J_per_mol_K": 143, "log10_of_arrivals_per_s": 8.8, "log10_of_the_prefactor_per_s": 6.2, "log10_of_the_rate_per_s": {"r²SCAN+rVV10": -6.4, "HSE06+D3(BJ)": -6.5, "rev-vdW-DF2": -6.2, "RPBE+D3(0)": -6.4}, "spread_in_decades": 0.3}}, "well_before_the_top": {"height_A": 2.61, "from_the_axis_A": 0.54, "closest_contacts_A": ["He to N 3.22", "He to N 3.22", "He to N 3.35", "He to N 3.36", "He to C 3.44", "He to C 3.44"], "bader_charge_e": -0.01, "largest_move_of_a_sheet_atom_A": 0.03, "cell_moment_muB": 0}, "top_of_the_path": {"height_A": 0.0, "from_the_axis_A": 0.0, "closest_contacts_A": ["He to N 2.02", "He to N 2.02", "He to N 2.02", "He to N 2.02"], "bader_charge_e": -0.03, "widening_A": {"N": 0.05}, "largest_move_of_a_sheet_atom_A": 0.29, "cell_moment_muB": 0, "energy_of_deforming_the_sheet_alone_eV": 0.27}, "path": {"about": "In r²SCAN+rVV10 on the quicker settings and the coarser mesh, with the smearing's entropy. Here energies count from the first image, in which the gas is already near the sheet, at about -0.01 eV from the free gas. The images include the saddles that were climbed. The others are only roughly relaxed, on springs, and can lie a few per cent over those. Of two humps that mirror each other only one was climbed.", "images_height_A": [3.15, 2.61, 2.07, 1.57, 1.06, 0.51, 0.0, -0.48, -1.04, -1.55, -2.07, -2.61, -3.16], "images_eV": [0.0, -0.01, 0.01, 0.13, 0.5, 1.21, 1.69, 1.23, 0.51, 0.13, 0.01, 0.0, 0.0], "saddles": [{"height_A": 0.0, "eV": 1.69}]}, "structures": {"about": "Cartesian positions in Å, from r²SCAN+rVV10, of the guest and then of 24 of the sheet's atoms about its way.", "cell": [[14.737, 0.0, 0.0], [-7.368, 12.762, 0.0], [0.0, 0.0, 14.0]], "empty": ["C -1.75 2.47 -0.07", "N -0.57 1.83 -0.16", "C -1.82 3.90 -0.04", "C 1.82 -3.90 0.04", "N 0.57 -1.83 0.15", "C 1.75 -2.47 0.07", "N 1.87 0.42 -0.16", "C 3.02 -0.28 -0.07", "C 0.58 2.49 -0.13", "C 1.87 1.75 -0.13", "C 0.62 3.92 -0.06", "C 2.99 -1.72 0.00", "C 4.29 0.38 -0.04", "C 3.08 2.50 -0.06", "C -4.29 -0.38 0.04", "C -4.31 -1.79 0.05", "C -3.08 -2.50 0.06", "C -3.02 0.28 0.07", "N -1.87 -0.42 0.15", "C -2.99 1.73 0.00", "C -0.62 -3.92 0.06", "C 0.60 -4.62 0.05", "C -1.87 -1.75 0.13", "C -0.58 -2.49 0.13"], "well_before_the_top": ["He 0.28 0.46 2.61", "C -1.75 2.47 -0.08", "N -0.57 1.83 -0.18", "C -1.82 3.90 -0.05", "C 1.82 -3.90 0.05", "N 0.57 -1.83 0.18", "C 1.75 -2.47 0.08", "N 1.87 0.42 -0.18", "C 3.02 -0.28 -0.08", "C 0.58 2.49 -0.15", "C 1.87 1.75 -0.15", "C 0.62 3.91 -0.07", "C 2.99 -1.73 0.00", "C 4.29 0.38 -0.05", "C 3.08 2.50 -0.08", "C -4.29 -0.38 0.05", "C -4.31 -1.79 0.06", "C -3.08 -2.50 0.08", "C -3.02 0.28 0.08", "N -1.87 -0.42 0.18", "C -2.99 1.73 0.00", "C -0.62 -3.91 0.08", "C 0.60 -4.62 0.06", "C -1.87 -1.75 0.15", "C -0.58 -2.49 0.15"], "top_of_the_path": ["He 0.00 0.00 0.00", "C -1.77 2.49 -0.18", "N -0.61 1.87 -0.44", "C -1.83 3.91 -0.11", "C 1.83 -3.91 0.11", "N 0.61 -1.87 0.44", "C 1.77 -2.49 0.19", "N 1.93 0.41 -0.44", "C 3.04 -0.29 -0.18", "C 0.57 2.49 -0.37", "C 1.87 1.73 -0.37", "C 0.62 3.91 -0.19", "C 3.00 -1.73 0.00", "C 4.30 0.37 -0.11", "C 3.07 2.49 -0.19", "C -4.30 -0.37 0.11", "C -4.30 -1.79 0.13", "C -3.07 -2.49 0.19", "C -3.04 0.29 0.18", "N -1.93 -0.41 0.44", "C -3.00 1.73 0.00", "C -0.62 -3.91 0.19", "C 0.61 -4.62 0.14", "C -1.87 -1.73 0.37", "C -0.57 -2.49 0.37"]}, "run_times": ["r²SCAN+rVV10 relaxations of the perfect sheet's unit in VASP, at eight lattice constants (2 atoms): 292 s on 8 vCPUs (AMD EPYC).", "r²SCAN+rVV10 relaxation in VASP, with any trials of other spin states, 5 runs (70 to 71 atoms): 956 to 1,553 s each on 16 vCPUs (AMD EPYC, Intel Xeon).", "a search for resting places and paths, by the learned potential PET-MAD-S 1.6 (71 atoms): 190 s on 8 vCPUs (AMD EPYC).", "r²SCAN+rVV10 relaxation of one image across its path, in VASP, 13 runs (71 atoms): 241 to 1,079 s each on 16 vCPUs (AMD EPYC, Intel Xeon).", "r²SCAN+rVV10 search for a saddle in VASP, with the guest's vibrations and any trials of other spin states there (71 atoms): 1,689 s on 16 vCPUs (AMD EPYC).", "single points in VASP, with any trials of other spin states, by r²SCAN+rVV10, rev-vdW-DF2, RPBE+D3(0), 3 runs (70 to 71 atoms): 3,658 to 5,024 s each on 16 vCPUs (AMD EPYC, Intel Xeon).", "single points in VASP, with any trials of other spin states, by r²SCAN+rVV10, HSE06+D3(BJ), 3 runs (70 to 71 atoms): 1,753 to 2,005 s each on 32 vCPUs (AMD EPYC).", "single points in VASP, with any trials of other spin states, by r²SCAN+rVV10, HSE06+D3(BJ), 3 runs (1 atoms): 69 to 85 s each on 8 vCPUs (AMD EPYC).", "single points in VASP, with any trials of other spin states, by r²SCAN+rVV10 (70 atoms): 1,509 s on 16 vCPUs (AMD EPYC).", "single points in VASP, with any trials of other spin states, by r²SCAN+rVV10, rev-vdW-DF2, RPBE+D3(0) (1 atoms): 152 s on 8 vCPUs (AMD EPYC).", "single points in VASP, with any trials of other spin states, by r²SCAN+rVV10 (1 atoms): 49 s on 8 vCPUs (AMD EPYC)."]}